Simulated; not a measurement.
{"molecule": "Ca(allyl)2", "what": "The cross section and rate for the ionisation of bis(allyl)calcium by electrons, with its polarisability, in the gas", "formula": "C6H10Ca", "ligands": {"allyl": "allyl"}, "about": "Each species is calculated as one molecule in vacuum, in its lowest form found. Molecules are chosen to fill series, and some have never been made.", "series": ["The ions of M(allyl)2, in the gas", "The ions of CaX2, in the gas"], "method": {"structure": "The lowest form found of the neutral, a singlet, from starts that the learned potential OrbMol-v2 proposed. It was relaxed in ωB97X-D3(BJ), in PySCF.", "cross_section": "The binary-encounter-Bethe (BEB) model of Kim and Rudd (Phys. Rev. A 50, 3954), a formula with no fitted constant, on the binding and kinetic energies of Hartree–Fock orbitals from PySCF 2.15.1. Those are in def2-TZVP. The level with the largest share (98%) of the orbital that ωB97X-D3(BJ)'s ion lacks is moved to ωB97M-V's vertical ionisation energy, as is any that lies above that, and the others keep Hartree–Fock's energies, which are often too deep. The rates depend strongly on those levels, so they're rougher than the peak. It's the total over all the ions that a collision gives, but leaves out excitation followed by autoionisation. Orbitals of like energies are listed together. Atoms beyond Ne have that basis uncontracted, and SBKJC core potentials, after Huo and Kim (Chem. Phys. Lett. 319, 576). Ionisation from those cores is left out.", "on_G₀W₀'s_levels": "The same sum, on ωB97X-D3(BJ)'s orbitals in that basis, with their binding energies from PySCF's G₀W₀ (density-fitted, by analytic continuation), and with no level moved. Each estimates a band of the photoelectron spectrum, without spin–orbit coupling, though beyond about 20 eV a real band often breaks up into satellites. Levels that DFT puts deeper than 40 eV only keep DFT's energies, and are marked so. A level's make-up is Löwdin's, in the free atoms' orbitals.", "dipole_and_polarisability": "ωB97M-V without its VV10 term, in PySCF, with all electrons in x2c-TZVPPall and diffuse functions. The polarisability is the electronic part alone, from the dipole in small static fields."}, "checks_against_measurements": ["On 13 measured peak cross sections of main-group molecules (etchants, CO2 and halides of Si, Ga, Ge and Sn), BEB on Hartree–Fock's levels is off by a mean of 1.54 Å² (20.6%), and it misses the limits that were set beforehand (20% in values, 50% in their differences, and 85% of those with the right sign). Its mean signed error is -9.8%, and its largest is 3.71 Å². Its differences between related molecules are 38% off, and 10 of the 11 that are clearly not zero have the right sign. On those 13, BEB on G₀W₀'s levels is off by 22.7%, and misses the limits too. On 7 more (alcohols, oxides of nitrogen and C2H2), which are too few to judge, the two are off by 12.5% and 20.6%, or 16.1% and 19.5% with a rough value for SiMe4.", "The rates, and the cross sections away from the peak, aren't checked.", "On 240 measured photoelectron bands up to 20 eV, of 50 small closed-shell molecules with no metal (matched in order), G₀W₀ is off by a mean of 0.24 eV (1.6%) and at most 1.0 eV, which passes the limit of 3% that was set beforehand. On 58 measured first bands of closed shells, many with heavy atoms, G₀W₀ is off by a mean of 0.15 eV (1.3%) and at most 0.5 eV, which passes the limit of 3% that was set beforehand. Radicals' aren't checked.", "On 16 measured polarisabilities (of hydrides, halides, three metallocenes and OsO4), ωB97M-V is off by a mean of 0.31 Å³ (3.6%), which passes the limit of 6% that was set beforehand, as do its trends. It had no case like this one, so this counts as unchecked."], "vertical_ionisation_energy_eV": {"ωB97M-V": 7.33, "PBE0-D3(BJ)": 7.0, "r²SCAN-D4": 6.83, "B2GP-PLYP-D3(BJ)": 7.3, "CCSD(T)": 7.3}, "Hartree–Fock_orbitals_[binding_eV,kinetic_eV,electrons]": [[7.6, 27.0, 4, "moved to the ionisation energy"], [11.6, 25.9, 2], [12.2, 24.8, 2], [13.5, 28.7, 4], [14.1, 30.9, 4], [15.6, 31.3, 4], [17.2, 27.1, 4], [20.2, 31.4, 4], [24.4, 37.4, 4], [28.8, 39.0, 4], [305.1, 435.9, 12]], "BEB_cross_section_Å²": {"8 eV": 0.413, "10 eV": 1.67, "12 eV": 2.78, "15 eV": 4.9, "20 eV": 8.83, "30 eV": 14.3, "50 eV": 18.4, "70 eV": 18.9, "100 eV": 17.9, "200 eV": 13.8, "500 eV": 7.87, "1000 eV": 4.72}, "its_peak": {"eV": 66, "Å²": 18.9}, "BEB_rate_coefficient_for_Maxwellian_electrons_m³_per_s": {"kT = 2 eV": {"value": 1.7e-15, "with_the_methods'_highest_and_lowest_ionisation_energies": [1.7e-15, 2.4e-15]}, "kT = 3 eV": {"value": 8.5e-15, "with_the_methods'_highest_and_lowest_ionisation_energies": [8.5e-15, 1.1e-14]}, "kT = 5 eV": {"value": 3.9e-14, "with_the_methods'_highest_and_lowest_ionisation_energies": [3.9e-14, 4.5e-14]}, "kT = 10 eV": {"value": 1.6e-13, "with_the_methods'_highest_and_lowest_ionisation_energies": [1.6e-13, 1.7e-13]}}, "on_G₀W₀'s_levels": {"G₀W₀_levels_[binding_eV,kinetic_eV,electrons,make-up]": [[7.5, 28.6, 4, "94% C 2p"], [10.9, 27.7, 2, "91% C 2p"], [11.5, 26.9, 2, "83% C 2p"], [12.6, 28.9, 4, "60% C 2p, 38% H 1s"], [13.1, 32.3, 4, "66% C 2p, 32% H 1s"], [14.4, 31.2, 4, "70% C 2p, 26% H 1s"], [15.8, 27.6, 4, "64% C 2p, 28% H 1s"], [18.2, 31.8, 4, "38% C 2p, 34% H 1s"], [21.2, 38.2, 4, "48% C 2s, 26% C 2p"], [24.7, 39.7, 4, "69% C 2s"], [279.1, 435.5, 12, "99% C 1s", "DFT's"]], "BEB_cross_section_Å²": {"8 eV": 0.282, "10 eV": 1.44, "12 eV": 2.62, "15 eV": 5.17, "20 eV": 9.69, "30 eV": 15.8, "50 eV": 20.1, "70 eV": 20.6, "100 eV": 19.5, "200 eV": 14.9, "500 eV": 8.48, "1000 eV": 5.08}, "its_peak": {"eV": 65, "Å²": 20.6}, "BEB_rate_coefficient_for_Maxwellian_electrons_m³_per_s": {"kT = 2 eV": 1.6e-15, "kT = 3 eV": 8.4e-15, "kT = 5 eV": 4e-14, "kT = 10 eV": 1.7e-13}, "agreement": "Its first level, at 7.49 eV, is 2% above ωB97M-V's vertical ionisation energy. Its peak is 9% above that on Hartree–Fock's levels, and its rate at kT = 3 eV is 1% below theirs."}, "in_ωB97M-V": {"dipole_moment_D": 0.81, "mean_polarisability_Å³": 16.7}, "atoms_in_ωB97X-D3(BJ)_Å": "Ca 0.000 0.000 0.000; C 1.463 1.728 -1.142; C 2.334 0.678 -0.832; C 2.494 0.072 0.421; H 1.423 2.131 -2.158; H 1.181 2.435 -0.342; H 2.783 0.151 -1.688; H 3.216 -0.739 0.550; H 2.293 0.671 1.325; C -2.141 0.401 1.297; C -2.261 -0.907 0.815; C -2.096 -1.323 -0.512; H -2.351 1.239 0.610; H -2.298 0.615 2.358; H -2.288 -1.703 1.575; H -2.223 -2.376 -0.778; H -2.314 -0.604 -1.320", "run_times": ["ωB97X-D3(BJ) relaxations of a neutral species, with its vibrations, and its single points in four functionals and with spin–orbit coupling, and its ions at that structure, its Hartree–Fock orbitals and its dipole in small fields, in PySCF (17 atoms): 506 s on 8 vCPUs (Intel Xeon).", "ωB97X-D3(BJ) single points of a neutral and its cation, with the neutral's Hartree–Fock orbitals and G0W0 levels, in PySCF (17 atoms): 68 s on 8 vCPUs (Intel Xeon)."]}